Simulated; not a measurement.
{"formula": "Ca3Ni2Cu2As4", "space_group": "P-3m1", "property": "optical response and colour of a metal", "method": {"name": "r²SCAN", "program": "dft", "known_error": "In our tests on 21 metals, its reflectance near 633 nm missed the measured one by 4 percentage points in the median, but by 19 to 28 in copper, TiN and AuAl₂, and in an earlier test by 38 in VN."}, "notes": ["The spectrum is that of independent particles, without local fields or spin–orbit coupling. The free electrons' damping isn't calculated, but taken as 0.1 eV. The transitions between bands are smeared by 0.1 eV, and their lifetimes, which would smooth peaks and dips, are left out.", "A reflectance is a flat surface's at normal incidence, and the colour is that of its mirror reflection in daylight. They and ε are means over polarisations. The film is free-standing and has that mean ε, and the sunlight is AM1.5G. The sphere is far smaller than the wavelength, and a value for a range is a mean over photon energy. The dip is the lowest clear local minimum from 390 to 750 nm, and its place is only rough.", "The lowest plasmon is taken as the first energy at which ε₁ rises through zero with an ε₂ under 2, or under 5 if that zero is sharp. The strongest peak of energy loss can lie far higher. Over 8 eV ε₁ often grazes zero, so the plasmon can be many eV wide, and another zero could have counted. Its energy hasn't been tested against measurement."], "values": {"unscreened_plasma_energy_of_free_electrons_eV": 3.19, "least_unscreened_plasma_energy_over_polarisations_eV": 0.46, "polarisation_of_plasmon_and_onset": "across c", "lowest_plasmon_eV": 15.06, "interband_onset_eV": null, "reflectance_percent": {"450 nm": 36, "550 nm": 30, "633 nm": 37, "650 nm": 39}, "permittivity_at_633_nm": {"ε1": 0.96, "ε2": 9.4}, "dip_in_reflectance": {"wavelength_nm": 570, "reflectance_percent": 28}, "interband_ε2": {"0.5 eV": 29, "0.75 eV": 11, "1 eV": 5.1, "1.25 eV": 14, "1.5 eV": 14, "2 eV": 7.9, "3 eV": 8.8, "5 eV": 7.5}, "colour_CIELAB": {"L*": 63, "a*": 2, "b*": -6, "C*": 6}, "sunlight_absorbed_by_an_opaque_piece_percent": 57, "daylight_through_a_10_nm_film_percent": 48, "width_of_hyperbolic_range_eV": 0.47, "absorption_of_a_small_sphere_in_water_um2_per_um3": {"400 to 700 nm": 16, "700 to 1350 nm": 9.3}, "mean_interband_ε2_from_800_to_2500_nm": 13}, "structure": {"cell": {"a": 4.04, "c": 14.784}, "sites": [["Ca", "1a", 0, 0, 0], ["Ca", "2c", 0, 0, 0.2784], ["Ni", "2d", "1/3", "2/3", 0.4434], ["Cu", "2d", "1/3", "2/3", 0.8578], ["As", "2d", "1/3", "2/3", 0.1371], ["As", "2d", "1/3", "2/3", 0.597]], "relaxed_in": "r²SCAN", "starting_structure": "a calculated one from the Alexandria database"}, "ground_state": {"method": "r²SCAN", "program": "dft", "energy_above_hull_meV_per_atom": 37, "magnetic_order": "none"}, "notes_on_the_results": {"notes": ["The free electrons' plasma energy is 3.19 eV (3.9 across c and 0.5 along c). The plasmon is given for light polarised across c, where the crystal conducts best. That polarisation's ε₁ first rises through zero at 1.11 eV, but with an ε₂ of 5.0 that is too damped to count as a plasmon. The lowest zero that is sharp, or has little loss, is the plasmon at 15.06 eV.", "Up to 8 eV, the mean ε₂ of the transitions between bands has local peaks of 29 at 0.5 eV, 16 at 1.4 eV and 10 at 2.6 eV. For light polarised across c, the ε₂ of the transitions between bands is already over 1 at 0.3 eV, the lowest energy that is looked at, so no onset is given. A clear window, in which it stays under 1 just above the plasmon, is looked for only where the plasmon lies under 5 eV.", "At 633 nm, by axis, ε is 2.0 + 6.5i across c and −1.1 + 15i along c. Depending on the polarisation, it reflects 30% across c and 51% along c, a contrast of 20 points by the unrounded values.", "Between 0.5 and 5 eV, a small sphere of it in water absorbs with its most prominent peak at 1.06 eV, where its cross-section for each volume is 17 μm² per μm³ and ε is −3.6 + 4.7i for the polarisation that absorbs most. By 5 eV that cross-section has risen further, to 53. The sphere's plasmon needs ε₁ near −3.5 and a small ε₂.", "From 0.57 eV to 1.04 eV the crystal is hyperbolic: ε₁ is negative for one polarisation and positive for another, and in both larger in size than ε₂. The loss matters least at 0.96 eV, where ε is −11 + 7.0i across c and 24 + 5.7i along c. Its lower end is set by the negative ε₁, and just beyond it ε is −42 + 43i across c. Its upper end is set by the negative ε₁, and just beyond it ε is −4.3 + 4.7i across c."]}, "run_times": {"this_property": ["r²SCAN single point with independent-particle optics (11 atoms, 363 k-points, 169 bands, k·p interpolation between the k-points): 95 s on 4 vCPUs (AMD EPYC)."]}}